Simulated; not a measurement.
{"what": "Modifying a surface, as before an etch: added Br, on bare Rh(111)", "coverage": "4 Br atoms in the cell, which is 5.4 per nm², or 1/3 for each (1×1) cell of the unreconstructed face", "series": "The coverage changes, through 1, 3, 4, 6, 9 and 12 in the cell.", "method": "Plane-wave PAW DFT in our DFT code, with a smooth cutoff centred on 570 eV, a shifted 4×4 mesh, a dipole correction, and Gaussian smearing of 0.2 eV, extrapolated to zero. Slabs and gases were relaxed in r²SCAN+rVV10. RPBE and rev-vdW-DF2 are single points on the r²SCAN+rVV10 structures and lattice, and of those only rev-vdW-DF2 has dispersion. The cell keeps the untreated lattice, so a modified layer can be strained. Energies have no zero-point, thermal or spin–orbit terms, and none is a barrier. Each slab's energy had a search for lower electronic states, spin-polarised ones included. Each gas is the lowest of a few shapes, in each functional's own lowest spin, which needn't be the measured ground state.", "starting_surface": "Rh₆₀, over 74.6 Å². The slab was cut from the bulk crystal, with 5 atomic layers. The lowest 2 are held at the bulk's places.", "search": "Basin hopping with short anneals, on the learned potentials PET-MAD-XS and PET-MAD-S (1.6), which have no spin, tried 5,243 structures, with the added atoms on the surface, in its bonds and beneath it. The lowest structures with other added elements were also tried here, first on a learned potential. The surface's own atoms could move, but none was added or lost. A structure didn't count if a molecule had come off, if two like added atoms had bonded, if one lay among the held atoms, or if it stood over 6 Å above the starting top. DFT calculated 8 of them and relaxed 3, with PET-MAD-S choosing the optimiser's steps. The lowest in this cell needn't be the real surface's form, nor one that it can reach.", "known_errors": "This kind's check against measurements passed for structures, and missed for energies and levels. In r²SCAN+rVV10, 25 bond lengths of adatoms on metals, Si and Ge were off by a mean 1.3% (0.03 Å), and the commonest site was right in all 30 layers, though for I on Ni(100) the lowest structure was a rebuilt one, and not the measured overlayer. It overbound H, O, Cl and I on metals by a mean 12% of the bond to the free atom (0.41 eV in 14 cases, against a mark of 8%), and by 28% in the four with a halogen. On those 14, rev-vdW-DF2 erred by 12% and RPBE by 5%. They take the lowest calculated coverage, which can be below the measured one. In r²SCAN+rVV10, eight changes of a work function, ionisation energy or electron affinity were off by a mean 38% (0.51 eV, against a mark of 25%), and 11 of 12 measured signs were right. The largest error was 87% (2.6 eV), for O on diamond, where the search found a rebuilt layer that the real surface needn't have. Against nine measured enthalpies of reactions among main-group gases, the bare electronic energies were off by a mean 2% (0.16 eV) in r²SCAN+rVV10, 8% in RPBE, 5% in rev-vdW-DF2 and 2% in HSE06. Against four of tungsten's fluorides, which also lack spin–orbit coupling, r²SCAN+rVV10 overbound by a mean 7% (0.9 eV). Removal energies haven't been checked against measurements, and aren't etch rates. They can jump by several eV between coverages, with how well the hole heals. Of about 1,600 whose remaining atoms another calculation also reached, a fifth were over 10% lower with the rest in its lowest known form. RPBE's removal energies can be far below the others'. In one test each on Si, TiN and HfO₂, relaxing the slabs in RPBE at its own volume raised them by 1, 5 and 19% (up to 0.65 eV), which closed under a fifth of that difference. A second search, twice as hard and from another seed, ended over 0.05 eV a cell above or below the first in 3 of 78 plain overlayers, and in 33 of 76 rebuilt layers. Those 33 differed by a median 3% of the mean reaction energy (0.04 eV), and four by over 10%. On the same structures and one k-point, VASP differed from our DFT code by a mean 0.7% in both 173 reaction energies (0.01 eV) and 100 removal energies (0.03 eV).", "doubts": ["Some of these results are doubtful; see the notes after them."], "lowest_structure_in_r²SCAN+rVV10": "The added atoms lie on the surface, and break none of its back bonds.", "reaction_energies_eV (negative is downhill)": [{"reaction": "1/2 Br₂(g) → Br(surface)", "mean_from_the_starting_surface": {"r²SCAN+rVV10": -2.38, "RPBE": -1.49, "rev-vdW-DF2": -2.08}, "methods_on_its_sign": "they agree", "mean_from_3_to_4_in_the_cell": {"r²SCAN+rVV10": -2.29, "RPBE": -1.31, "rev-vdW-DF2": -2.0}}, {"reaction": "Br(g) → Br(surface)", "mean_from_the_starting_surface": {"r²SCAN+rVV10": -3.54, "RPBE": -2.6, "rev-vdW-DF2": -3.32}, "methods_on_its_sign": "they agree"}, {"reaction": "HBr(g) → Br(surface) + 1/2 H₂(g)", "mean_from_the_starting_surface": {"r²SCAN+rVV10": -1.85, "RPBE": -1.01, "rev-vdW-DF2": -1.64}, "methods_on_its_sign": "they agree"}], "taking_off_an_atom": {"about": "The energy to take one atom of the surface into the gas, alone or with ligands from within 5 Å. PET-MAD-S ranked up to 12 unlike atoms that have enough within that reach, mostly with only their own and the nearest others, and DFT relaxed what the easiest of those left behind. That had no further search, so each value is an upper bound on its reaction's energy in this cell. A lone atom was taken from a modified site. Bonds and moves are net changes, since a like atom can drop into the hole. Only these products were tried.", "from_this_surface": [{"leaves_as": "Rh(g)", "its_unpaired_electrons_in_r²SCAN+rVV10": 3, "energy_eV": {"r²SCAN+rVV10": 6.76, "RPBE": 5.57, "rev-vdW-DF2": 6.97}, "methods_on_the_sign": "they agree", "bonds_cut": {"Rh–Rh": 9, "Rh–Br": 1}, "atoms_tried": 1, "largest_move_of_the_rest_Å": 0.14, "doubts": ["Some of these results are doubtful; see the notes after them."], "notes_on_the_results": {"doubts": ["It's magnetic in r²SCAN+rVV10 (5.5 μB over all atoms) but hardly or not at all in RPBE, so that may be r²SCAN's known excess of magnetism."]}}, {"leaves_as": "RhBr₃(g)", "its_unpaired_electrons_in_r²SCAN+rVV10": 2, "energy_eV": {"r²SCAN+rVV10": 8.77, "RPBE": 5.51, "rev-vdW-DF2": 8.06}, "methods_on_the_sign": "they agree", "bonds_cut": {"Rh–Rh": 9, "Rh–Br": 8}, "its_ligands": "It had 1 of its 3 ligands, and took 2 from other atoms.", "atoms_tried": 1, "largest_move_of_the_rest_Å": 0.08, "doubts": ["Some of these results are doubtful; see the notes after them."], "notes_on_the_results": {"doubts": ["It's magnetic in r²SCAN+rVV10 (6.9 μB over all atoms) but hardly or not at all in RPBE, so that may be r²SCAN's known excess of magnetism."]}}], "from_the_starting_surface": [{"leaves_as": "Rh(g)", "its_unpaired_electrons_in_r²SCAN+rVV10": 3, "energy_eV": {"r²SCAN+rVV10": 7.18, "RPBE": 6.11, "rev-vdW-DF2": 7.41}, "methods_on_the_sign": "they agree", "bonds_cut": {"Rh–Rh": 9}, "atoms_tried": 1, "largest_move_of_the_rest_Å": 0.04, "doubts": ["Some of these results are doubtful; see the notes after them."], "notes_on_the_results": {"doubts": ["It's magnetic in r²SCAN+rVV10 (10.7 μB over all atoms) but hardly or not at all in RPBE, so that may be r²SCAN's known excess of magnetism.", "In r²SCAN+rVV10 the program warned of: unconfirmed state.", "In RPBE the program warned of: unconfirmed state.", "In rev-vdW-DF2 the program warned of: unconfirmed state."]}}]}, "the_modified_layer": {"about": "All in r²SCAN+rVV10, as means over each group. For the surface's own atoms, two numbers are the values before and after the modification. Bonds are judged by distance. A back bond joins two of the starting surface's atoms, other than H and terminal groups, and counts as broken once it's 25% longer or another atom has gone into it. ICOHP (more negative for a stronger covalent bond, and not a bond energy) and the bond order ICOBI come from our DFT code's own, still provisional projection, and compare only between bonds of the same elements. Bader's charges are left out where their basins are in doubt. Löwdin's depend on the projection, and show only trends.", "added_atoms": [{"atoms": "4 Br, bonded to 3 Rh, in an fcc hollow", "height_over_those_Å": 2.03, "Bader_charge_e": -0.3, "Löwdin_charge_e": -0.16, "Br–Rh": {"length_Å": 2.566, "ICOHP_eV": -1.69, "ICOBI": 0.27}}], "lowest_and_highest_added_atom_over_the_starting_top_Å": [2.04, 2.04], "mean_distance_to_the_nearest_like_added_atom_Å": {"Br": 4.64}, "the_surface's_atoms": [{"atoms": "12 Rh, bonded to 1 Br of the added atoms", "rise_Å": 0.0, "Bader_charge_e": [-0.05, 0.07], "change_of_Löwdin_charge_e": 0.08, "size_of_the_Hirshfeld_moment_μB": [0.26, 0.01], "back_bonds_an_atom": {"before": 9.0, "kept": 9.0}, "kept_back_bonds": {"to": "Rh", "length_Å": [2.668, 2.668], "ICOHP_eV": [-1.27, -1.21], "ICOBI": [0.255, 0.231]}}], "broken_back_bonds_in_the_cell": 0, "the_cell's_net_and_summed_absolute_moments_μB": {"before": [8.81, 10.3], "after": [4.01, 5.9], "note": "4.9 of that last sum lies on the held atoms at the slab's back, and not in the modified layer."}}, "levels_eV": {"work_function_before_and_after": {"r²SCAN+rVV10": [5.24, 4.83], "RPBE": [4.99, 4.55], "rev-vdW-DF2": [5.44, 4.84]}, "its_change": {"r²SCAN+rVV10": -0.42, "RPBE": -0.44, "rev-vdW-DF2": -0.6}}, "other_structures": {"others_that_r²SCAN+rVV10_relaxed_to_within_0.01_to_0.2_eV_a_cell": 1, "some_with_other_sites_or_bonds (which needn't be the next lowest)": [{"r²SCAN+rVV10_energy_above_this_one_eV_a_cell": 0.96, "added_atoms": "4 Br bonded to 3 Rh. Broken bonds of the surface's own: 24. New ones: 24."}]}, "structure": {"about": "Relaxed in r²SCAN+rVV10, in Cartesian Å, and without its 36 deepest atoms.", "cell": [[9.279, 0.0, 0.0], [-4.639, 8.036, 0.0], [0.0, 0.0, 28.0]], "added": ["Br 6.96 4.02 12.73", "Br 4.64 8.03 12.73", "Br 0.00 8.03 12.73", "Br 2.32 4.02 12.73"], "others": ["Rh -0.78 6.68 10.70", "Rh 1.54 2.66 10.70", "Rh 3.86 6.68 10.70", "Rh -3.10 5.37 10.70", "Rh -0.78 1.36 10.70", "Rh 3.86 1.36 10.70", "Rh 6.18 2.66 10.70", "Rh 1.54 5.37 10.70", "Rh -0.75 4.02 10.70", "Rh 6.21 0.00 10.70", "Rh 3.89 4.02 10.70", "Rh 1.57 0.00 10.70", "Rh 0.78 1.35 8.55", "Rh -1.54 5.37 8.55", "Rh 5.42 1.35 8.55", "Rh 3.10 5.37 8.55", "Rh 5.42 6.69 8.55", "Rh 7.74 2.67 8.55", "Rh -1.56 8.04 8.55", "Rh 0.78 6.69 8.55", "Rh 3.10 2.67 8.55", "Rh 3.08 8.04 8.55", "Rh 5.40 4.02 8.55", "Rh 0.76 4.02 8.55"]}, "notes_on_the_results": {"doubts": ["It's magnetic in r²SCAN+rVV10 (5.9 μB over all atoms) but hardly or not at all in RPBE, so that may be r²SCAN's known excess of magnetism.", "Of the starting surface: It's magnetic in r²SCAN+rVV10 (10.3 μB over all atoms) but hardly or not at all in RPBE, so that may be r²SCAN's known excess of magnetism."]}, "run_times": ["r²SCAN+rVV10 relaxation of the starting surface in our DFT code, with other functionals' single points (60 atoms): 2,460 s on 16 vCPUs (AMD EPYC).", "r²SCAN+rVV10 relaxations of a gas in our DFT code, with other functionals' single points, 6 runs (1 to 4 atoms): 29 to 2,621 s each on 8 vCPUs (AMD EPYC).", "relaxations with the treatment undone, on the learned potential PET-MAD-S (1.6): 20 s on 32 vCPUs (AMD EPYC).", "r²SCAN+rVV10 relaxations of the surfaces that products leave behind, in our DFT code, with other functionals' single points, 2 runs (59 to 60 atoms): 1,596 to 4,875 s each on 32 vCPUs (AMD EPYC).", "basin hopping on the learned potentials PET-MAD-XS and PET-MAD-S (1.6), 2 runs (64 atoms): 653 to 708 s each on 16 vCPUs (AMD EPYC).", "r²SCAN+rVV10 relaxations of a coverage's candidates in our DFT code, with other functionals' single points (64 atoms): 6,943 s on 32 vCPUs (Intel Xeon).", "relaxations with a learned potential, and not DFT, 2 runs (64 atoms): 1 s each on one shared H100."]}